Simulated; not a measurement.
{"formula": "Hf4Fe2In5", "space_group": "P2/m", "property": "orbital make-up of the electronic states", "method": {"name": "r²SCAN, with Löwdin's projections of the states", "program": "our DFT code", "known_error": "In our tests on 61 crystals, our DFT code and VASP agreed within 0.05 eV on a centre and 1 point on a share nine times in ten, but another choice of orbitals often changes a share by 10 to 60% of itself, and typically moves a centre by 0.1 eV, or by 0.3 for an early metal's d and 0.7 for a metal's p."}, "notes": ["Our DFT code projects the states on free atoms' orbitals, made orthogonal by Löwdin's method, and our own script averages over energy, so counts and shares are approximate.", "A shell's centre is the mean energy of the middle 80% of its filled states, over all its element's atoms, and its marks are the means around their 10% and 90% points. Its count includes its share of the bonds, so a formally empty shell has one too.", "Energies are from the Fermi level, and states are counted down to −12 eV, or −17 for Hf 5d, In 5s and In 5p. A shell may have gaps between its marks, so its centre is a mean and needn't be a level. Weight in a distant band can pull a mark far out, and the centre too.", "Densities of states are of both spins, and are converged to about 5%, except beside narrow peaks and in dips. Those at the Fermi level are averaged over about 0.1 eV, so beside a steep edge they take in its tail.", "The rest of the states lies in shells that aren't named, such as most elements' outer s, or in no orbital, as between the atoms. Most metals' empty p shells aren't projected on, so their neighbours' counts and shares take in part of that weight.", "These states are calculated without spin–orbit coupling, which would split Hf 5d and In 5p.", "The remaining notes are on the crystal's structure and ground state.", "r²SCAN puts the magnetic metals Cr, Fe and Co too low in energy beside many of their compounds, so one that has been made can seem unstable, most of all where that element is among its competing phases.", "r²SCAN can give a metal moments that are too large, or that the real one lacks, and can choose the wrong order."], "values": {"filled_shells": {"Hf 5d": {"electrons_per_atom": 3.1, "centre_eV": -2.2, "lower_mark_eV": -5.1, "upper_mark_eV": -0.5}, "Fe 3d": {"electrons_per_atom": 6.9, "centre_eV": -1.96, "lower_mark_eV": -3.4, "upper_mark_eV": -0.7}, "In 5s": {"electrons_per_atom": 1.1, "centre_eV": -5.98, "lower_mark_eV": -8.7, "upper_mark_eV": -2.3}, "In 5p": {"electrons_per_atom": 2.2, "centre_eV": -3.05, "lower_mark_eV": -7.1, "upper_mark_eV": -0.6}}, "states_at_the_fermi_level_per_eV_per_atom": 0.4, "mean_states_per_eV_per_atom_in_ranges_from_the_fermi_level": {"−1.5 to 0 eV": 0.79, "−0.3 to 0 eV": 0.49, "0 to 0.3 eV": 0.34, "0 to 1.5 eV": 0.46}, "shares_at_the_fermi_level_percent": {"Hf 5d": 45, "In 5p": 26, "Fe 3d": 19, "In 5s": 3, "the rest": 6}, "states_at_the_fermi_level_per_eV_per_atom_of_its_element": {"Hf 5d": 0.5, "Fe 3d": 0.42, "In 5s": 0.027, "In 5p": 0.23}}, "structure": {"cell": {"a": 7.515, "b": 3.267, "c": 9.037, "beta": 94.84}, "sites": [["Hf", "2m", 0.3009, 0, 0.5632], ["Hf", "2m", 0.3133, 0, 0.1593], ["Fe", "2n", 0.4246, 0.5, 0.3681], ["In", "1b", 0, 0.5, 0], ["In", "2n", 0.0408, 0.5, 0.3348], ["In", "2n", 0.3477, 0.5, 0.8617]], "relaxed_in": "r²SCAN", "starting_structure": "a calculated one, made by putting other elements into a structure from the Materials Project or the Crystallography Open Database and relaxing it with the learned potential PET-OMat"}, "ground_state": {"method": "r²SCAN", "program": "our DFT code", "energy_above_hull_meV_per_atom": 7, "magnetic_order": "ferromagnetic"}, "notes_on_the_results": {"notes": ["Within 1.5 eV of the Fermi level the density of states, per eV and atom and averaged over about 0.1 eV, is highest (1.15) at the lower end of that range. Within 1.5 eV of the Fermi level it is lowest (0.33) at +0.20 eV."]}, "run_times": {"this_property": ["Our DFT code, r²SCAN single point with density of states (11 atoms, 220 k-points, 1,440-point k-mesh for the density of states, spin-polarised): 2.4 min on 16 vCPUs (AMD EPYC)."]}}